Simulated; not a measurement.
{"formula": "Eu2O2(SO4)", "space_group": "C2/c", "property": "sound speeds, the Debye temperature, and rough estimates of the thermal conductivity", "method": {"name": "Christoffel's equation for sound, starting from the crystal as relaxed in optB88-vdW", "program": "VASP 6.6.1", "in_general": "The elastic constants, from strained cells in the ground state's own method, give the speeds and the Debye temperature. Cahill's model gives the conductivity of a glass, and Slack's formula a rough one for the crystal, with no scattering calculated and the anharmonicity guessed from Poisson's ratio. In our test on 51 measured crystals, with r²SCAN's elastic constants, Slack's was typically off by a factor of 2.6, either way. The ground state's own program gives the stresses. Our own scripts fit the elastic constants to them, and apply the published formulas.", "caveats": ["The ground state's runs didn't search the filling of the open d or f shell, so a state of lower energy, perhaps with a gap, may have been missed."]}, "structure": {"cell": {"a": 13.725, "b": 4.232, "c": 8.209, "beta": 107.72}, "sites": [["Eu", "8f", 0.1692, 0.0096, 0.0842], ["S", "4e", 0, 0.446, 0.25], ["O", "8f", 0.001, 0.2369, 0.3983], ["O", "8f", 0.094, 0.3567, 0.7962], ["O", "8f", 0.245, 0.481, 0.6224]], "relaxed_in": "optB88-vdW", "starting_structure": "a measured one from the Crystallography Open Database"}, "values": {"longitudinal_sound_speed_of_a_polycrystal_in_km/s": null, "shear_sound_speed_of_a_polycrystal_in_km/s": null, "Debye_mean_of_the_sound_speeds_in_km/s": null, "highest_sound_speed_in_any_direction_in_km/s": null, "lowest_sound_speed_in_any_direction_in_km/s": null, "acoustic_impedance_of_a_polycrystal_in_MRayl": null, "Debye_temperature_from_the_elastic_constants_in_K": null, "least_lattice_thermal_conductivity_at_300_K_by_Cahill's_model_in_W/(m_K)": null, "lattice_thermal_conductivity_at_300_K_by_Slack's_formula_in_W/(m_K)": null}, "notes_on_the_results": {"notes": ["Sound, from the elastic constants by VASP's optB88-vdW: not settled, since a strained cell's calculation failed."]}, "run_times": {"this_calculation": ["The learned potential PET-OMat, finite-difference Hessian to precondition DFT's relaxation, 7 runs (18 atoms): 12 to 13 s each on 4 vCPUs (AMD EPYC), summing to 87 s.", "VASP, optB88-vdW relaxation in a fixed cell for the elastic constants, 4 runs (18 atoms, 1,008 k-points, spin-polarised): from 1.8 h (3 steps) to 3.7 h (4 steps) on 32 vCPUs, summing to 11 h.", "VASP, optB88-vdW relaxation in a fixed cell for the elastic constants, unfinished (18 atoms, 1,008 k-points, spin-polarised): 5.0 h on 32 vCPUs (AMD EPYC).", "Together these used 528 vCPU-hours."]}}